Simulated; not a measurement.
{"formula": "Nb3Au", "space_group": "Pm-3n", "property": "Raman spectrum", "method": {"name": "harmonic modes at Γ, from force constants by displacements in r²SCAN", "program": "The DFT code, with our own scripts for the modes and their symmetries", "known_error": "In our tests on 8 metals, half of 23 measured Raman lines were met within 2.1%, but three were 13 to 15% off."}, "notes": ["The lines' areas aren't calculated.", "Scattering by magnons is left out.", "The k-points can move a metal's low modes far: in our tests a denser mesh raised one by half in one metal, and made a large imaginary one real in another.", "The values leave out spin–orbit coupling."], "caution": "Some of these results are doubtful; see the notes after them.", "values": {"lines_allowed_by_symmetry": 2, "strongest_line_cm-1": null, "strongest_line_percent_of_area": null, "strongest_line_efficiency_1e-9_per_cm_per_sr": null, "total_efficiency_1e-9_per_cm_per_sr": null, "lines": [{"frequency_cm-1": 168, "symmetry": "T2g", "kinetic_energy_and_motion": "Nb 100%"}, {"frequency_cm-1": 233, "symmetry": "Eg", "kinetic_energy_and_motion": "Nb 100%"}], "optical_modes_by_where_symmetry_allows_them": {"Raman": "Eg + T2g", "infrared": "2T1u", "neither Raman nor infrared": "A2g + T1g + 2T2u"}}, "structure": {"cell": {"a": 5.218}, "sites": [["Nb", "6c", 0.25, 0, 0.5], ["Au", "2a", 0, 0, 0]], "relaxed_in": "r²SCAN", "starting_structure": "a measured one from the Crystallography Open Database"}, "ground_state": {"method": "r²SCAN", "program": "dft", "energy_above_hull_meV_per_atom": 5, "magnetic_order": "ferromagnetic", "kind_of_order_is_decided_in_this_method": false}, "notes_on_the_results": {"notes": ["In frozen waves, with the same functional and other k-points, the mode nearest to the one at 233 cm⁻¹ lies at 221, so that frequency is doubtful.", "In r²SCAN the crystal has no gap, so any laser would be in resonance.", "Its harmonic spectrum, by frozen waves, has a mode of 75i cm⁻¹ at X, so the crystal may distort at 0 K, and all of this is for the undistorted structure. r²SCAN can invent an imaginary mode in a magnetic metal: in our test it gave a stable ferromagnet (hcp Co) a large one, in two programs.", "The remaining notes are on the crystal's structure and ground state.", "The magnetic order is undecided, since the lowest states are too close to rank with confidence. DFT often gives a metal weak moments that the real one lacks, so this one's may not be real."]}, "run_times": {"this_property": ["r²SCAN finite-difference Γ-point phonons with their ground state (8 atoms, 686 k-points, spin-polarised): 2.0 min on 16 vCPUs (AMD EPYC)."]}}